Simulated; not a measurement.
{"formula": "BaB6", "space_group": "Pm-3m", "property": "formation and cohesive energy", "units": {"formation energy": "eV per atom", "cohesive energy": "eV per atom"}, "notes": ["The measured volume is a single paper's, mostly at room temperature, and other papers' can differ from it by 1 or 2%.", "These energies are for 0 K, without zero-point motion, and without spin–orbit coupling unless their method names it.", "The starting structure is a measured one from the Crystallography Open Database, with 7 atoms in the primitive cell.", "A method without structure_from relaxed the crystal itself. Its time sums all of its runs on this crystal, with any search of magnetic orders. A method with structure_from starts from that ground state, whose runs its time leaves out, and so does one with relaxed_again_from, which then relaxes the crystal by its own method. Runs on elements and free atoms, which many crystals share, are mostly left out too. Machines differ, so like runs' times can differ severalfold. K-points are counted before symmetry."], "calculated": {"the local density approximation": [{"method": "LDA", "program": "our DFT code", "notes": ["Its PAW files were made for PBE, and in tests two programs' LDA formation energies typically differed by 0.01 eV per atom, and by 0.02 in oxides."], "values": {"formation energy": -0.45}, "volume_above_measured_percent": -4.2, "vCPU_hours": 0.047, "longest_run": "Our DFT code, LDA relaxation (7 atoms, 256 k-points, 5 steps): 11 s on 4 vCPUs (Intel Xeon)"}], "GGAs": [{"method": "AM05", "program": "VASP 6.6.1", "values": {"formation energy": -0.421}, "volume_above_measured_percent": -1.8}, {"method": "BLYP", "program": "our DFT code", "values": {"formation energy": -0.456}, "volume_above_measured_percent": 2.5, "vCPU_hours": 0.036, "longest_run": "Our DFT code, BLYP relaxation (7 atoms, 256 k-points, 6 steps): 13 s on 4 vCPUs (Intel Xeon)"}, {"method": "PBE", "program": "VASP 6.6.1", "values": {"formation energy": -0.432}, "volume_above_measured_percent": -0.1}, {"method": "PBE", "program": "our DFT code", "values": {"formation energy": -0.432}, "volume_above_measured_percent": 0.1, "vCPU_hours": 0.042, "longest_run": "Our DFT code, PBE relaxation (7 atoms, 256 k-points, 5 steps): 10 s on 4 vCPUs (Intel Xeon)"}, {"method": "PBEsol", "program": "our DFT code", "values": {"formation energy": -0.44}, "volume_above_measured_percent": -1.9, "vCPU_hours": 0.039, "longest_run": "Our DFT code, PBEsol single point with band energies (7 atoms, 9×9×9 k-mesh, bands at 120 k-points): 6 s on 4 vCPUs (Intel Xeon)"}, {"method": "PBEsol", "program": "VASP 6.6.1", "values": {"formation energy": -0.441}, "volume_above_measured_percent": -1.9}, {"method": "revPBE", "program": "our DFT code", "values": {"formation energy": -0.424}, "volume_above_measured_percent": 1.7, "vCPU_hours": 0.053, "longest_run": "Our DFT code, revPBE relaxation (7 atoms, 256 k-points, 5 steps): 13 s on 4 vCPUs (Intel Xeon)"}, {"method": "RPBE", "program": "our DFT code", "values": {"formation energy": -0.42}, "volume_above_measured_percent": 2.2, "vCPU_hours": 0.053, "longest_run": "Our DFT code, RPBE relaxation (7 atoms, 256 k-points, 6 steps): 14 s on 4 vCPUs (Intel Xeon)"}], "GGAs with dispersion forces": [{"method": "BEEF-vdW", "program": "VASP 6.6.1", "values": {"formation energy": -0.446}, "volume_above_measured_percent": 0.4}, {"method": "optB86b-vdW", "program": "VASP 6.6.1", "values": {"formation energy": -0.47}, "volume_above_measured_percent": -0.6}, {"method": "optB88-vdW", "program": "VASP 6.6.1", "values": {"formation energy": -0.482}, "volume_above_measured_percent": -0.2}, {"method": "PBE+D3", "program": "our DFT code", "values": {"formation energy": -0.451}, "volume_above_measured_percent": -2.1, "vCPU_hours": 0.051, "longest_run": "Our DFT code, PBE+D3 single point with band energies (7 atoms, 9×9×9 k-mesh, bands at 341 k-points): 13 s on 4 vCPUs (Intel Xeon)"}, {"method": "rev-vdW-DF2", "program": "VASP 6.6.1", "values": {"formation energy": -0.459}, "volume_above_measured_percent": -0.9}, {"method": "revPBE+D3", "program": "our DFT code", "values": {"formation energy": -0.445}, "volume_above_measured_percent": -2.5, "vCPU_hours": 0.056, "longest_run": "Our DFT code, revPBE+D3 relaxation (7 atoms, 256 k-points, 5 steps): 11 s on 4 vCPUs (Intel Xeon)"}, {"method": "rVV10", "program": "VASP 6.6.1", "values": {"formation energy": -0.456}, "volume_above_measured_percent": 0.5}, {"method": "vdW-DF-cx", "program": "VASP 6.6.1", "values": {"formation energy": -0.469}, "volume_above_measured_percent": -0.7}, {"method": "vdW-DF2", "program": "VASP 6.6.1", "values": {"formation energy": -0.468}, "volume_above_measured_percent": 2.8}, {"method": "vdW-DF3-opt2", "program": "VASP 6.6.1", "values": {"formation energy": -0.459}, "volume_above_measured_percent": -1.3}], "meta-GGAs": [{"method": "LAK", "program": "VASP 6.6.1", "values": {"formation energy": -0.48}, "volume_above_measured_percent": 1.6}, {"method": "MS2", "program": "VASP 6.6.1", "values": {"formation energy": -0.459}, "volume_above_measured_percent": -1.6}, {"method": "revTPSS", "program": "VASP 6.6.1", "notes": ["In our tests this functional took one or more elements, which it isn't run on, to energies that seem too low by over 0.1 eV per atom. A compound could do the same."], "values": {"formation energy": -0.459}, "volume_above_measured_percent": -1.4}, {"method": "r²SCAN", "program": "our DFT code", "values": {"formation energy": -0.503, "cohesive energy": 6.1}, "volume_above_measured_percent": 0.0, "vCPU_hours": 0.062, "longest_run": "Our DFT code, r²SCAN relaxation (7 atoms, 256 k-points, 4 steps): 13 s on 4 vCPUs (Intel Xeon)"}, {"method": "r²SCAN", "program": "VASP 6.6.1", "values": {"formation energy": -0.505, "cohesive energy": 6.08}, "volume_above_measured_percent": -0.1}, {"method": "r²SCAN", "program": "ABINIT 10.8.3", "values": {"formation energy": -0.483}, "volume_above_measured_percent": 0.5}, {"method": "r²SCAN+D3", "program": "our DFT code", "values": {"formation energy": -0.511}, "volume_above_measured_percent": -1.0, "vCPU_hours": 0.07, "longest_run": "Our DFT code, r²SCAN+D3 relaxation (7 atoms, 256 k-points, 5 steps): 16 s on 4 vCPUs (Intel Xeon)"}, {"method": "r²SCAN+D4", "program": "our DFT code", "values": {"formation energy": -0.505}, "volume_above_measured_percent": -0.8, "vCPU_hours": 0.052, "longest_run": "Our DFT code, r²SCAN+D4 relaxation (7 atoms, 256 k-points, 5 steps): 8 s on 4 vCPUs (Intel Xeon)"}, {"method": "r²SCAN+rVV10", "program": "our DFT code", "values": {"formation energy": -0.515, "cohesive energy": 6.23}, "volume_above_measured_percent": -0.5, "vCPU_hours": 0.098, "longest_run": "Our DFT code, r²SCAN+rVV10 relaxation (7 atoms, 256 k-points, 4 steps): 22 s on 4 vCPUs (Intel Xeon)"}, {"method": "r²SCAN-L", "program": "VASP 6.6.1", "notes": ["In our tests this functional took one or more elements, which it isn't run on, to energies that seem too low by over 0.1 eV per atom. A compound could do the same."], "values": {"formation energy": -0.493}, "volume_above_measured_percent": -0.4}, {"method": "SCAN", "program": "VASP 6.6.1", "values": {"formation energy": -0.482}, "volume_above_measured_percent": -0.8}], "hybrid functionals": [{"method": "B3LYP", "program": "our DFT code", "values": {"formation energy": -0.487}, "volume_above_measured_percent": 1.0, "vCPU_hours": 0.15, "longest_run": "Our DFT code, B3LYP relaxation (7 atoms, 5×5×5 k-mesh, 5 steps): 17 s on 16 vCPUs (AMD EPYC)"}, {"method": "HSE06", "program": "our DFT code", "values": {"formation energy": -0.462}, "volume_above_measured_percent": -0.8, "vCPU_hours": 0.41, "longest_run": "Our DFT code, HSE06 single point with band energies (7 atoms, 256 k-points, bands at 4 k-points): 24 s on 16 vCPUs (AMD EPYC)"}, {"method": "HSE06", "program": "VASP 6.6.1", "values": {"formation energy": -0.462}, "volume_above_measured_percent": -0.9}, {"method": "HSE06+D3", "program": "our DFT code", "values": {"formation energy": -0.515}, "volume_above_measured_percent": -3.4, "vCPU_hours": 0.61, "longest_run": "Our DFT code, HSE06 single point with band energies (7 atoms, 256 k-points, bands at 4 k-points): 43 s on 16 vCPUs (Intel Xeon)"}, {"method": "HSEsol", "program": "our DFT code", "values": {"formation energy": -0.471}, "volume_above_measured_percent": -2.1, "vCPU_hours": 0.84, "longest_run": "Our DFT code, HSEsol single point with band energies (7 atoms, 256 k-points, bands at 4 k-points): 86 s on 16 vCPUs (Intel Xeon)"}, {"method": "PBE0", "program": "our DFT code", "values": {"formation energy": -0.47}, "volume_above_measured_percent": -0.8, "vCPU_hours": 0.23, "longest_run": "Our DFT code, PBE0 relaxation (7 atoms, 5×5×5 k-mesh, 5 steps): 21 s on 16 vCPUs (AMD EPYC)"}, {"method": "r²SCAN0", "program": "our DFT code", "values": {"formation energy": -0.516}, "volume_above_measured_percent": -0.7, "vCPU_hours": 0.18, "longest_run": "Our DFT code, r²SCAN0 relaxation (7 atoms, 5×5×5 k-mesh, 4 steps): 15 s on 16 vCPUs (AMD EPYC)"}, {"method": "r²SCANh", "program": "our DFT code", "values": {"formation energy": -0.508}, "volume_above_measured_percent": -0.3, "vCPU_hours": 0.36, "longest_run": "Our DFT code, r²SCANh single point (7 atoms, 256 k-points): 22 s on 16 vCPUs (Intel Xeon)"}]}, "without_a_value": [{"methods": ["OFR2 in VASP"], "why": "Our set-up doesn't run it."}]}